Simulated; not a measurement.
{"formula": "KY2AuTe4", "space_group": "Cmcm", "property": "Mössbauer parameters", "of": {"nucleus": "197Au"}, "method": {"name": "r²SCAN+rVV10", "program": "dft", "known_error": "Those of linear gold(I) were 11 to 38% too small, and those of square-planar gold(III) up to 1.9 mm/s off, most of all where the measured one is near zero."}, "notes": ["Spin–orbit coupling is left out, which can move the gradients at and beside Au and Te. In our tests it moved some heavy elements' by next to nothing, and Bi's in Bi₂Se₃ by over half.", "Where the asymmetry is near 1, the signs and Vzz's axis say little.", "The remaining notes are on the crystal's structure and ground state.", "Without spin–orbit coupling, a narrow gap in r²SCAN+rVV10 of a compound of Sb, Te, Hg or Tl can be too wide as well as too narrow.", "With spin–orbit coupling a gap in r²SCAN+rVV10 is usually too narrow, so it needn't be nearer the real one than the gap without."], "structure": {"cell": {"a": 4.392, "b": 14.817, "c": 15.521}, "sites": [["K", "4c", 0, 0.1283, 0.25], ["Y", "8f", 0, 0.3679, 0.0715], ["Au", "4c", 0, 0.8465, 0.25], ["Te", "4a", 0, 0, 0], ["Te", "4c", 0, 0.4555, 0.25], ["Te", "8f", 0, 0.2701, 0.6087]], "relaxed_in": "r²SCAN+rVV10", "starting_structure": "a calculated one from the Alexandria database"}, "values": {"sites": {"Au": {"isomer_shift_mm_per_s": null, "quadrupole_splitting_mm_per_s": 1.11, "Vzz_1e21_V_per_m2": 9.12, "asymmetry": 0.97}}}, "ground_state": {"method": "r²SCAN+rVV10", "program": "dft", "energy_above_hull_meV_per_atom": 43, "magnetic_order": "none"}, "notes_on_the_results": {"notes": ["The parameters are for atoms at rest. Velocities are for the γ ray of 77.3 keV. The splitting has the sign of eQVzz, for the ground level's tabulated quadrupole moment Q of +547 mb (Stone, IAEA, INDC(NDS)-0833, 2021).", "At Au the isomer shift comes out as −0.62 mm/s.", "At Au the asymmetry is so near 1 that the quadrupole splitting and Vzz have no sign.", "By Löwdin's projections in the DFT code, Au's d orbitals hold 9.77 electrons, and dxy + dx²−y² − (dxz + dyz)/2 − dz² is +0.02, with z along the axis of Vzz. These counts move charge from anions to cations, so they compare only between sites with like neighbours, and to about 0.03 electron. A positive imbalance makes Vzz more positive, but uneven p orbitals, which aren't counted, often outweigh it.", "The isomer shift is against a source in Pt, from the density at the nucleus by a straight line that is fitted to the measured shifts of 12 sites. It misses those by nearly a fifth of their range, so the shift isn't given as a value."]}, "run_times": {"this_property": ["r²SCAN+rVV10 single point with electric field gradients (16 atoms, 80 k-points): 24 s on 4 vCPUs (Intel Xeon).", "r²SCAN+rVV10 single point (16 atoms, 80 k-points): 9 s on 16 vCPUs (AMD EPYC).", "Together these used 4.0 vCPU-minutes."]}}